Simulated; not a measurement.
{"formula": "Mg3HgTe4", "space_group": "P-43m", "property": "point defect", "of": {"defect": "Te on Hg's site"}, "method": {"name": "HSE06 supercell at one k-point, with the atoms held where r²SCAN+rVV10 left them after a search in PBEsol, and corrected for its size", "program": "VASP 6.6.1, with our DFT code for the band gap and the permittivities, and pydefect 0.10.1 for the correction", "known_error": "This sort of defect wasn't checked systematically, but donors' levels deeper than 0.1 eV were 0.3 eV from measured ones on average, and anion vacancies' 0.5 eV."}, "notes": ["Charges from +4 to −2 were calculated, in a supercell of 48 atoms whose images lie 11.2 Å apart. There, at one mean-value k-point, away from Γ, VASP relaxed 26 defect structures with PBEsol, and then, with r²SCAN+rVV10, the best at each charge that the defect held. A relaxation stops, often at its first step in the second functional, once it is predicted to gain under 4 meV more in the first or 8 meV in the second, and that gain is counted. One that runs out of steps may have up to 50 meV left. The size correction (after Kumagai and Oba) uses a static permittivity of 10.0.", "Only the nearest neighbours are listed, so longer bonds may be left out.", "The remaining notes are on the crystal's structure and ground state.", "The gap in r²SCAN+rVV10 is typically 20 to 30% too narrow, by our tests.", "With spin–orbit coupling a gap in r²SCAN+rVV10 is usually too narrow, so it needn't be nearer the real one than the gap without."], "caution": "Some of these results are doubtful; see the notes after them.", "structure": {"cell": {"a": 6.459}, "sites": [["Mg", "3c", 0, 0.5, 0.5], ["Hg", "1a", 0, 0, 0], ["Te", "4e", 0.2538, 0.2538, 0.2538]], "relaxed_in": "r²SCAN+rVV10", "starting_structure": "a calculated one, made by putting other elements into a structure from the Materials Project or the Crystallography Open Database and relaxing it with the learned potential PET-OMat"}, "values": {"host_band_gap_eV": 1.99, "stable_charges": [2, 1, 0, -2], "further_charges_may_be_stable": true, "transition_levels": [{"charges": "+2/+1", "above_valence_band_eV": 0.43, "below_conduction_band_eV": 1.56}, {"charges": "+1/0", "above_valence_band_eV": 0.66, "below_conduction_band_eV": 1.32}, {"charges": "0/-2", "above_valence_band_eV": 1.76, "below_conduction_band_eV": 0.23}]}, "ground_state": {"method": "r²SCAN+rVV10", "program": "our DFT code", "energy_above_hull_meV_per_atom": 10, "magnetic_order": "none"}, "notes_on_the_results": {"notes": ["VASP then ran HSE06 on five of the defect's structures and on the perfect cell, with the atoms held. Those are the states that were stable in r²SCAN or might become so, and the hybrid hasn't tested any other charge. The valence-band top is the perfect cell's highest level, moved by r²SCAN's step from its k-point to the true top, and the gap of 2.0 eV is HSE06's by our DFT code. These values leave out spin–orbit coupling, which narrows the ground state's gap by 0.24 eV.", "As the Fermi level rises through the gap, the defect's charge goes from +2 to +1, then 0, then −2. (+2/+1) lies 0.43 eV above the valence-band top and 1.56 eV below the conduction-band bottom. (+1/0) lies 0.66 eV above the valence-band top and 1.32 eV below the conduction-band bottom. (0/−2) lies 1.76 eV above the valence-band top and 0.23 eV below the conduction-band bottom. It takes more than one electron at once, but there the charge −1 lies 0.06 eV higher, so near that a negative U isn't shown.", "Counting from the valence-band top, the study from r²SCAN+rVV10's energies, in the same gap, has (+2/+1) at 0.40 eV; (+1/0) at 0.71 eV; (0/−2) at 1.71 eV.", "At a charge of +2, it has 4 Te at 2.97 Å, where Hg had 4 Te at 2.84 Å. At a charge of +1, with one unpaired electron and 88% of the atoms' spin on two Te, it has 4 Te at 2.95 to 3.37 Å, where Hg had 4 Te at 2.84 Å, and lies 0.6 Å off the site. At a charge of 0, it has 3 Te at 2.93 to 2.97 Å, where Hg had 4 Te at 2.84 Å (of which 1 Te is now 3.75 Å away), and lies 1.1 Å off the site. At a charge of −2, it has 2 Te at 2.85 to 3.15 Å and 2 Mg at 2.88 Å, where Hg had 4 Te at 2.84 Å (of which 2 Te are now 3.95 Å away), and lies 1.8 Å off the site, and one Te atom has moved 1.3 Å away from the defect's site.", "That near the conduction-band bottom, and at so high a charge, (0/−2) may not lie in the gap at all, given the error of the correction for the cell's size.", "The charge +1 is stable by only 0.12 eV, which is within this method's error, so it may not be stable at all."]}, "run_times": {"this_property": ["Our DFT code, r²SCAN single point, 2 runs (8 atoms): 6 s (128 k-points) and 9 s (32 k-points) on 4 vCPUs (AMD EPYC).", "Our DFT code, r²SCAN single point with band energies, 3 runs (8 atoms): from 5 s (32 k-points, bands at 4 k-points) to 6 s (5×5×5 k-mesh, bands at 4 k-points) on 4 vCPUs, summing to 17 s.", "Our DFT code, HSE06 single point (8 atoms, 32 k-points): 12 s on 16 vCPUs (AMD EPYC).", "Our DFT code, r²SCAN DFPT Γ-point phonons, permittivity and Born charges with their ground state (8 atoms, 54 k-points, further k-points of its own for the field's response): 3.1 min on 4 vCPUs (Intel Xeon Platinum 8488C).", "pydefect, finite-size charge corrections, 30 runs: 2 to 3 s each on 4 vCPUs (AMD EPYC), summing to 74 s.", "Its runs, timed or not, include those on the perfect crystal, and the semilocal search for the defect's structures."]}}